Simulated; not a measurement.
{"material": "amorphous P₅Se₆₈S₂₇", "nominal_atomic_percent": {"P": 5.0, "S": 27.0, "Se": 68.0}, "how_its_cells_were_made": "A learned potential (a NEP) cooled 6 melts of about 100 atoms (starting temperature 1200 K) at 0.7 K/ps, under 0.3 GPa, and another, PET-MAD, annealed them. VASP, in r²SCAN+rVV10 without spin, then relaxed each glass's atoms and volume at 0 K. The melts were cooled under a load, which was chosen to bring six trial glasses near their measured densities. So fast a quench leaves more disorder than a real glass has, and the composition may really crystallise or unmix.", "cell": "Number 3 of 6. One cell's values scatter about the glass's.", "atoms_in_the_cell": {"P": 4, "S": 27, "Se": 67}, "structure": {"method": "A learned potential's quench, last relaxed in r²SCAN+rVV10 by our DFT code.", "cubic_cell_side_angstrom": 14.354, "positions_angstrom": {"P": [[4.41, 11.18, 2.68], [2.38, 9.3, 11.12], [10.28, 3.6, 10.25], [8.37, 7.65, 12.88]], "S": [[4.68, 9.31, 1.73], [4.65, 1.14, 6.96], [9.01, 9.49, 13.76], [1.87, 6.93, 7.09], [7.0, 13.59, 13.13], [6.44, 9.48, 4.91], [9.81, 1.91, 9.41], [2.78, 0.9, 11.65], [5.88, 4.88, 8.98], [0.81, 0.11, 0.03], [4.32, 2.22, 11.5], [12.7, 0.27, 2.59], [11.7, 9.97, 1.9], [10.02, 2.43, 3.44], [14.02, 11.74, 8.0], [14.29, 4.44, 3.48], [8.43, 12.47, 5.09], [6.83, 3.02, 4.63], [8.03, 11.57, 1.69], [12.39, 3.77, 10.03], [6.61, 12.27, 9.54], [5.12, 6.48, 8.0], [12.56, 10.96, 6.81], [2.09, 7.45, 11.6], [5.94, 10.41, 6.66], [10.95, 13.71, 2.03], [13.3, 5.48, 6.61]], "Se": [[7.68, 13.27, 3.17], [5.02, 7.77, 4.65], [12.65, 4.26, 1.99], [4.15, 10.46, 11.99], [10.29, 13.56, 5.62], [8.38, 8.12, 7.48], [6.45, 11.96, 14.29], [9.93, 9.53, 3.13], [13.17, 13.34, 9.33], [9.64, 7.02, 5.76], [7.04, 3.37, 1.12], [7.43, 5.67, 10.38], [2.36, 0.02, 9.63], [3.94, 3.16, 6.47], [9.98, 11.29, 8.72], [0.93, 2.51, 3.87], [0.28, 0.75, 8.77], [6.03, 14.33, 10.03], [2.55, 4.23, 13.71], [4.05, 4.25, 3.08], [13.1, 5.72, 10.73], [2.85, 8.67, 0.59], [9.86, 8.93, 9.08], [8.89, 2.45, 5.3], [12.35, 0.88, 12.13], [11.11, 8.63, 5.03], [9.94, 0.63, 0.55], [5.98, 6.1, 5.92], [0.78, 10.81, 11.73], [1.76, 3.53, 7.41], [8.53, 6.21, 0.28], [12.21, 12.31, 5.08], [5.82, 1.23, 3.99], [2.65, 2.42, 2.3], [10.65, 4.57, 3.15], [5.8, 9.06, 11.14], [2.18, 10.93, 3.13], [1.94, 5.38, 8.77], [14.31, 8.01, 3.16], [10.43, 14.07, 12.82], [6.52, 1.32, 8.17], [6.0, 1.38, 1.48], [6.09, 7.62, 12.99], [12.44, 6.99, 7.82], [4.33, 12.71, 0.96], [0.93, 8.67, 7.99], [2.77, 9.85, 8.96], [1.75, 7.1, 1.98], [3.51, 4.3, 11.58], [5.17, 4.94, 1.19], [13.4, 5.34, 13.09], [1.96, 12.88, 4.45], [5.09, 12.43, 6.3], [14.14, 13.78, 12.55], [2.75, 12.24, 6.55], [8.62, 12.08, 10.45], [0.36, 3.44, 13.33], [9.51, 5.53, 9.31], [11.77, 3.87, 6.7], [9.68, 3.32, 12.42], [12.61, 8.01, 1.49], [12.32, 8.64, 12.37], [14.1, 9.68, 13.52], [10.51, 10.12, 12.26], [12.68, 1.98, 5.99], [14.35, 13.38, 1.76], [10.45, 5.13, 13.72]]}}, "density": {"method": "The volume that VASP's r²SCAN+rVV10 gave after the learned potential's quench.", "known_error": "It was about 4% under the measured density in 32 chalcogenide glasses and films.", "g_per_cm3": 3.53}, "thermal_conductivity": {"method": "Calculated by the harmonic theory of Allen and Feldman, in r²SCAN+rVV10 without spin, by our plane-wave PAW DFT code. That relaxed the cell's atoms again at its volume, to 0.003 eV/Å, and found its force constants by perturbation theory, at 300 eV and Γ. They were interpolated to 4×4×4 wavevectors, with the long-ranged forces of the Born charges. A mode's diffusivity sums its couplings to the others by the heat flux, and we gave that sum's delta function a Gaussian's standard deviation of 0.41 meV, which is four spacings of the lower half of the modes. The modes have Bose–Einstein statistics, and the structure is frozen at every temperature. Anharmonicity, the long free paths of sound waves, any electrons' heat and a film's interfaces are left out.", "known_error": "It usually reads low, and it failed its check on changes. For about 35 chalcogenide glasses and films at room temperature, it gave a median of about 0.75 of the measured value, and 0.6 to 1.15 for eight in ten. Most bulk selenides read about 0.7, as did Ge₂Sb₂Te₅, the best-measured film, while one laboratory's films and two Te-rich glasses mostly read high. It followed the changes among bulk Ge–Ga–Se glasses, but among like tellurides it did worse than assuming none. Other temperatures are unchecked, and many such glasses soften or crystallise below 600 K.", "at_300_k_w_per_m_k": 0.125, "along_x_y_and_z_at_300_k_w_per_m_k": [0.154, 0.104, 0.117], "by_temperature_w_per_m_k": {"100 K": 0.117, "150 K": 0.122, "200 K": 0.124, "250 K": 0.125, "300 K": 0.125, "400 K": 0.126, "500 K": 0.126, "600 K": 0.126}}, "dielectric_response": {"method": "Perturbation theory in r²SCAN+rVV10 by our DFT code, on one shifted k-point, with the ions' part from the harmonic modes at Γ. One soft mode can dominate that part in a cell.", "known_error": "These weren't checked against measurements, and defect levels in a quenched cell's gap can inflate them. In 99 chalcogenide cells the electronic constant was a median 6% above that of a method in VASP, and the static one 9%.", "electronic_dielectric_constant": 6.73, "static_dielectric_constant": 8.28, "mean_born_charges_e": {"P": 1.77, "S": -0.41, "Se": 0.06}}, "run_times": ["r²SCAN+rVV10 relaxation, perturbation theory with a field and Allen–Feldman sums in our DFT code (98 atoms): 1,042 s on 16 vCPUs (AMD EPYC)."]}